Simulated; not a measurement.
{"film": "Rh", "face": "Rh(111)", "precursor": "Rh(C2H4)2(acac)", "co_reactants": ["H2O"], "abbreviations": {"Hacac": "acetylacetone (enol), C5H8O2", "acac": "acetylacetonate, C5H7O2"}, "about": "A calculated cycle of thermal atomic layer deposition (ALD), in growth on one face of the film itself, so it says nothing of nucleation on another material. Its values are calculated, and use a measurement only where they say so. The precursor and the process may never have been tried, and volatility wasn't calculated. * marks an adsorbed species, (g) a gas and (s) a solid. Formulas show which atoms are joined, and no multiple bonds.", "caveat": "In rev-vdW-DF2's tests of this slab with Cl, CO and an adatom, a finer k-mesh than the energies' moved an energy of adsorption by up to 0.01 eV (0.6%), a wider cell (where the site was the same) by 0.04 eV (2.1%), and more held layers by 0.06 eV (3.0%), where the percentages are of those energies' mean size. The clean slab has no moment in rev-vdW-DF2, but r²SCAN+rVV10 has a magnetic state that is 3 meV an atom lower, which isn't used.", "series": ["Thermal ALD on Rh(111) with H2O, in which the metal's precursor changes", "Thermal ALD on Rh(111) from Rh(C2H4)2(acac), in which the co-reactant changes", "Thermal ALD from Rh(C2H4)2(acac) and H2O, in which the film or its face changes"], "conditions": "Rh(C2H4)2(acac) at 10 Pa for 2 s, then H2O at 100 Pa for 10 s, each followed by 5 s in vacuum.", "method": {"slab": "The slab was cut from the crystal at rev-vdW-DF2's lattice (a = 3.811 Å), and is 6.6 Å thick, with its lowest 50% of atoms held.", "dft": "Plane-wave PAW DFT in our DFT code. Each adsorbed fragment and each step was calculated alone on a slab about 11 to 14 Å wide. Learned potentials proposed poses and paths, and rev-vdW-DF2 gave the structures and the adsorbates' harmonic vibrations. r²SCAN+rVV10, optB88-vdW and RPBE are single points on those. optB88-vdW is close kin to rev-vdW-DF2, so their agreement shows little. RPBE has no dispersion, and can leave a molecule unbound on those structures, which acts as a false barrier to its landing, so its kinetics means little for bulky precursors.", "network": "The steps were listed by rule: the loss of each ligand, the scissions of small fragments, chosen transfers of H and of ligands, and the ways to volatile products. A step outside that list may be faster. A metal complex or silane that any of our cycles doses is taken only in the pose in which it lands, even where a step makes it on the face. Some have a form that is lower by 0.2 to about 2 eV, so such a step can be far too slow. A larger ligand breaks down only by the one or two routes that a rough search with the learned potential PET-MAD found easiest, and takes H in one order. That choice matters: for one Ru precursor, adding other cycles' carbon fragments cut the growth 7 to 600 times, and the precursor's own deposition thousands of times.", "rates": "Harmonic transition-state theory, on the adsorbates' own modes less a saddle's lowest, with those under 50 cm⁻¹ raised to that, and ideal gases with their full entropy. There's no tunnelling, and equivalent paths count once. Diffusion and a molecule's landing in its adsorbed state are assumed to have no barrier. An atom joins or leaves a solid, with no barrier, as a bare adatom. On a flat face a lone one usually lies well above the solid, so the last ligand may leave more easily at a real step or island. A metal atom can also do so with one of the face's O, as at a kink, and in a further run with one halogen. Either can give etching, which may or may not be real. Where DFT's layers of a compound film's own elements, or of Al or Zn, gather into islands, atoms also pass straight between those and the solids, which can speed etching as well as growth, though a step's values are a lone adatom's. Other atoms first have to leave theirs.", "simulation": "Our own mean-field rate equations, with 15 sites a nm² and nothing fitted to measurements, ran from the clean face for up to 100 cycles. Residues can go on building up for thousands, so even a growth that isn't marked as still changing may later fall, or stop. By-products never return, one with a metal, Si or B but no C or H leaves no faster than its vapour pressure in that functional allows (where it isn't also a reactant, and the calculated solids and 100 Pa of O2 can make it up; RPBE's is often many powers of ten above the others', and can give false etching), and the face keeps its structure. In a cycle, residues stay on top and block the face, and a solid that their chemical potentials favour is only noted. The precursor was also run by itself, on the steps that all its cycles on this face share, and once more with its metal's carbides, nitrides, oxides and phosphides free to grow and one atomic layer of the film within reach. Any carbon of its own can also become graphite, with no barrier, in a third such run, and in no other. In those three its own O, and its N except on a nitride, are crowded as its other fragments are. No other solid has a surface of its own, so the model can miss the growth of an oxide that ends a real window. The cycles ended sooner only where they repeated exactly, or were very slow to integrate. Any others are marked as still changing if their deposit varied by over 5% plus 0.005 atoms a nm² in the last 30, unless they swing. A swing's mean can depend on the time steps. Bare foreign adatoms that are under 1e-20 a site name no solid, unless the face also holds islands of them, or bare carbon chains.", "crowding": "A fragment's binding weakens as in DFT's layers of it, or of one with the same two or more atoms other than H, and steeply beyond the densest, which a small cell can make too sharp for a large ligand. Any other, and NH3, is raised by the layer's spreading pressure times its van der Waals footprint, and if it's volatile by at most its binding. Any attraction in DFT's layers is left out, unless single atoms gather into islands. A gas with a calculated vapour pressure counts as volatile above 1e-4 Pa, a sharp switch that can itself start or stop the growth. Only this cycle's own layers lend their curves, so another cycle on this face may crowd the same fragment differently. A molecule that may lie on top of the layer takes almost no room, so one that evaporates slowly can pile up past a layer. A metal complex's saddle is raised as its reactants are, and any other by the mean of its two sides. There are no hydrogen bonds between unlike species, so NH3 and H2O are hindered too much. In 5678 of our rev-vdW-DF2 calculations of a fragment or a saddle in a layer of another, made after this rule was chosen, the mean rise was 0.52 eV, and 0.80 eV by this rule, whose mean error was 0.50 eV (77% of the rises' mean size). 40% of those layers were of O, CO, Cl or F, and 75% on pure metals. A full layer can jam, since a step's products need their whole size in it, which can give a false lack of growth. Growth can be very sensitive to those sizes: making one residue 7% smaller cut one cycle's a hundredfold, and giving fragments that differ only in H their own sizes, in place of one, moved some onsets by over 200 K, in several functionals alike. The model also assumes that H crowds only H, that bare metal atoms crowd only each other, that a co-reactant's own O, N, halogen, Si, B, Al or Zn species crowd only each other (but for O beside a halide or oxide precursor), and that all the rest crowd each other. In DFT's layers those groups do crowd each other. The assumption stands in for a real layer's defects and for reactions on top of it, so the groups' amounts can add up to more than a real face holds. One further run has a single group. Where a layer was calculated in two cells, and its lone fragment binds more strongly in the wider one than in the narrower, that gain is left out, as is any smaller repulsion."}, "checks_against_measurements": ["This model missed our pass mark against published processes (70% of each outcome right, and temperatures within 50 K, better than guessing their median and 75% in order). So did an earlier version, whose cases guided its changes. It ran at its own doses, on flat faces, and is fitted to no case, but wasn't built blind to any. Growth counted, self-limited or not, at any temperature that the paper tried, unless one foreign solid stayed favoured. The figures are rev-vdW-DF2's. Its new cases are too few for a pass. Of 6 processes that grew the metal, it grew it in 3, but all of those are just old cases with one more dose. In 6 that grew an oxide or a nitride, it grew no metal, but nothing else either. For 7 precursors, its temperatures of decomposition were a mean 219 K from the published ones (42% of the absolute temperature; +162 K with its sign), or 120 K (23%; +40 K) if their carbon can become graphite, against 85 K for guessing their median. Many of the published ones are only upper bounds, and one is disputed. On the old cases, which are no test of the changes, it grew the metal in 19 of the 24 that did (RPBE in 4, and rev-vdW-DF2 in 2 if every adsorbate crowds every other), and wrongly in 3 of the 11 that didn't. It was off by 78 K (16%; +58 K) in 18 lowest reported temperatures of growth, against 47 K for guessing, and by 267 K (50%; +255 K) in 8 of decomposition, or 126 K (24%; +37 K) with graphite, against 86 K. Temperatures outside 50 to 650 °C count as those ends, and without graphite 9 of the 15 precursors didn't decompose below 650 °C. Most of the processes that grew the metal burn the ligands of Ru, Rh or Ir, and none confirms the model's growth from a chloride, or of a silicide or an aluminide.", "Against the tabulated enthalpies of 26 whole reactions of 12 precursors (halides, carbonyls and RuO₄), for each molecule of precursor, the mean absolute error was 1.57 eV (47% of the mean size) in rev-vdW-DF2, 1.59 (47%) in r²SCAN+rVV10, 1.94 (57%) in optB88-vdW and 1.76 (52%) in RPBE. Every one was too far uphill in every method, so the methods' spread doesn't show this error. VASP repeated three of them in all but RPBE, and was a further 0.05 to 0.36 eV uphill (2% to 13% of the error). In rev-vdW-DF2, 93 differences between them of over 0.3 eV (5.1 on average) were 15% off, and 95% had the right sign. So rev-vdW-DF2 missed our pass mark (0.5 eV and 15%). For 3 that burn two precursors' ligands, the mean absolute error was 5.53 eV (8.9% of the mean size) in rev-vdW-DF2, 4.46 (7.1%) in r²SCAN+rVV10, 5.67 (9.1%) in optB88-vdW and 4.88 (7.8%) in RPBE. So rev-vdW-DF2 missed our pass mark (the same).", "Against 15 barriers of small molecules on Ru, Rh, Ir and NiAl, derived from measurements (three are those of functionals that match molecular beams, one of them RPBE), the mean absolute error was 0.41 eV (46% of the mean size) in rev-vdW-DF2, 0.50 (55%) in r²SCAN+rVV10, 0.35 (39%) in optB88-vdW and 0.16 (18%) in RPBE. On average rev-vdW-DF2 put the 7 from the gas 0.56 eV (77%) too low, the 5 splittings on the surface 0.29 eV (31%) too low and the 3 recombinations 0.28 eV (22%) too high. In rev-vdW-DF2, 29 differences between them of over 0.2 eV (0.87 on average) were 58% off, and 86% had the right sign. So rev-vdW-DF2 missed our pass mark (0.2 eV and 25%, with differences under 50% off and 85% right in sign). RPBE met it. Trends between faces are barely tested. No measured case had a halogen, a precursor or a large ligand, or was on Mo or a silicide.", "Against 9 binding energies of H, O and small molecules on Ru, Rh and Ir, derived from measurements, the mean absolute error was 0.33 eV (29% of the mean size) in rev-vdW-DF2, 0.49 (43%) in r²SCAN+rVV10, 0.33 (29%) in optB88-vdW and 0.29 (25%) in RPBE. In rev-vdW-DF2, all of them were too strong. RPBE's error is mostly that of NH₃ and two alkanes, which it binds too weakly or not at all. In rev-vdW-DF2, 7 differences between them of over 0.2 eV (0.61 on average) were 25% off, and 100% had the right sign. So rev-vdW-DF2 missed our pass mark (0.2 eV and 25%, with differences under 50% off and 85% right in sign). Trends between faces are barely tested. No measured case had a halogen, a precursor or a large ligand, or was on Mo or a compound."], "this_network": {"fragments": 54, "steps": {"with a saddle": 81, "with an estimated top": 1}, "layers": 12}, "how_steps_are_given": "Each functional's list is the reaction energy and the barrier (electronic, in eV), and log10 of the rate constant per second at 200, 300 and 400 °C. All are for the bare face, and count from reactants that lie apart, so crowding changes them. A rate is the constant times each reactant's coverage, and a landing's is for one site at its dose's pressure. The bonds and the prefactor are rev-vdW-DF2's, and the prefactor goes with the electronic barrier at 300 °C. The lists of fastest steps rank only scissions, chosen transfers and desorption, and not additions or most other reverse steps, which may be faster.", "cycle": {"simulation": "rev-vdW-DF2's at 350 °C", "outcome": "self-limited growth", "its last cycle's balance for each Rh atom, to two figures, without traces but with side reactions, which an endless supply of gas can make huge": "Rh(C2H4)2(acac)(g) + 8.2 H2O(g) → Rh(s) + 1.4 C2H4(g) + 4 CO2(g) + 2.2 CO(g) + 13 H2(g)", "route": "One closed route along that cycle's net flows, for one unit of Rh. Others run beside it, so its net reaction needn't be the balance.", "net": {"reaction": "Rh(C2H4)2(acac)(g) + 8 H2O(g) → Rh(s) + 2 C2H4(g) + 5 CO2(g) + 23/2 H2(g)", "electronic energy, and free energy at 200, 300 and 400 °C with each gas at 1 bar, in eV": {"rev-vdW-DF2": [4.54, -2.99, -4.1, -5.24], "r²SCAN+rVV10": [5.71, -1.82, -2.93, -4.06], "optB88-vdW": [4.15, -3.38, -4.49, -5.62], "RPBE": [3.67, -3.85, -4.96, -6.1]}, "agreement": "The functionals agree on the sign at 300 °C, where they differ by up to 2.03 eV, or 49% of its mean size.", "by_other_methods": {"about": "Enthalpy at 298 K, partly from measurement. The gases and the solid's free atoms are in each method, in Gaussians, with rev-vdW-DF2's vibrations. The atoms condense by their elements' measured enthalpies of sublimation (CRC Handbook, 2000), and a compound forms from its elements in rev-vdW-DF2. It has no spin–orbit coupling, whose lowering of a heavy atom would put deposition further downhill. No rate or simulation uses it. Against the tabulated enthalpies of 12 reductions of gaseous halides and oxides by H₂, the mean absolute error was 0.46 eV (20% of the mean size) in ωB97M-V, 0.55 (23%) in ωB97M(2) and 0.35 (15%) in CCSD(T). So ωB97M-V missed our pass mark (0.5 eV and 15%). On the 26 reactions by which the slabs' methods were checked, the mean absolute error was 0.72 eV (21% of the mean size) in ωB97M-V, 0.85 (25%) in ωB97M(2) and 0.32 (9.4%) in CCSD(T). On the 3 that burn ligands, the mean absolute error was 1.68 eV (2.7% of the mean size) in ωB97M-V, 1.68 (2.7%) in ωB97M(2) and 0.32 (2.1%) in CCSD(T) (on the 1 that gave a value). No scored case had Rh or Ir.", "enthalpy_at_25_°C_eV": {"CCSD(T)": 3.62, "ωB97M-V": 3.39, "ωB97M(2)": 3.52}}}, "doses": [{"dose": "Rh(C2H4)2(acac)", "sum": "Rh(C2H4)2(acac)(g) + 2 O* → Rh(s) + 2 C2H4(g) + 2 CO2(g) + 7/2 H2(g) + C2* + C*", "steps": [{"step": "Rh(C2H4)2(acac)(g) → Rh(C2H4)2(acac)*", "rev-vdW-DF2": [-2.46, 0.0, 3.7, 3.7, 3.6], "r²SCAN+rVV10": [-3.12, 0.0, 3.7, 3.7, 3.6], "optB88-vdW": [-2.48, 0.0, 3.7, 3.7, 3.6], "RPBE": [0.47, 0.47, -8.3, -7.4, -6.8]}, {"step": "Rh(C2H4)2(acac)* → Rh(CH3C(O)CHC(CH2)O)(C2H4)2* + H*", "rev-vdW-DF2": [-0.34, 0.45, 9.5, 10.1, 10.5], "r²SCAN+rVV10": [-0.42, 0.39, 10.1, 10.6, 10.9], "optB88-vdW": [-0.22, 0.54, 8.4, 9.2, 9.8], "RPBE": [-0.2, 0.55, 8.3, 9.1, 9.7], "bonds_at_the_saddle": "C–H 1.40 Å", "log10_prefactor": 14.0}, {"step": "Rh(CH3C(O)CHC(CH2)O)(C2H4)2* → Rh(C2H4)2* + CH3C(O)CHC(CH2)O*", "rev-vdW-DF2": [0.05, 0.43, 9.0, 9.8, 10.4], "r²SCAN+rVV10": [0.03, 0.37, 9.6, 10.3, 10.8], "optB88-vdW": [0.04, 0.36, 9.7, 10.4, 10.9], "RPBE": [-0.23, 0.31, 10.2, 10.8, 11.2], "bonds_at_the_saddle": "Rh–O 2.47 Å", "log10_prefactor": 13.6}, {"step": "CH3C(O)CHC(CH2)O* → CH2C(O)CHC(CH2)O* + H*", "rev-vdW-DF2": [-0.4, 0.26, 10.7, 10.9, 11.1], "r²SCAN+rVV10": [-0.52, 0.2, 11.3, 11.4, 11.6], "optB88-vdW": [-0.29, 0.39, 9.3, 9.8, 10.2], "RPBE": [-0.12, 0.52, 7.9, 8.7, 9.2], "bonds_at_the_saddle": "C–H 1.44 Å", "log10_prefactor": 13.2}, {"step": "CH2C(O)CHC(CH2)O* → CH2C(O)CHC(CH)O* + H*", "rev-vdW-DF2": [0.54, 1.13, 3.2, 5.1, 6.4], "r²SCAN+rVV10": [0.63, 1.24, 2.0, 4.1, 5.5], "optB88-vdW": [0.62, 1.2, 2.4, 4.4, 5.8], "RPBE": [0.38, 0.99, 4.7, 6.3, 7.4], "bonds_at_the_saddle": "C–H 1.58 Å", "log10_prefactor": 15.0}, {"step": "CH2C(O)CHC(CH)O* → CH2C(O)CHCO* + CH*", "rev-vdW-DF2": [-0.68, 0.52, 7.8, 8.7, 9.4], "r²SCAN+rVV10": [-0.86, 0.52, 7.8, 8.7, 9.4], "optB88-vdW": [-0.59, 0.6, 7.0, 8.1, 8.8], "RPBE": [-0.45, 0.65, 6.4, 7.6, 8.4], "bonds_at_the_saddle": "C–C 1.82 Å", "log10_prefactor": 13.3}, {"step": "Rh(C2H4)2* → Rh(C2H4)* + C2H4*", "rev-vdW-DF2": [-0.11, 0.09, 11.3, 11.4, 11.5], "r²SCAN+rVV10": [-0.08, 0.11, 11.2, 11.4, 11.5], "optB88-vdW": [-0.11, 0.11, 11.2, 11.3, 11.4], "RPBE": [-0.23, 0.16, 10.7, 10.9, 11.1], "bonds_at_the_saddle": "Rh–C 2.60 Å", "log10_prefactor": 12.3}, {"step": "CH2C(O)CHCO* → CH2C(CH)O* + CO*", "rev-vdW-DF2": [-0.26, 0.82, 5.4, 6.9, 7.9], "r²SCAN+rVV10": [-0.28, 0.91, 4.4, 6.1, 7.3], "optB88-vdW": [-0.23, 0.81, 5.5, 7.0, 8.0], "RPBE": [-0.44, 0.6, 7.7, 8.8, 9.6], "bonds_at_the_saddle": "C–C 1.83 Å", "log10_prefactor": 14.1}, {"step": "CH2C(CH)O* → CH2C(C)O* + H*", "rev-vdW-DF2": [-0.1, 0.45, 10.3, 10.9, 11.4], "r²SCAN+rVV10": [-0.17, 0.56, 9.1, 10.0, 10.6], "optB88-vdW": [-0.02, 0.47, 10.1, 10.8, 11.3], "RPBE": [-0.04, 0.23, 12.6, 12.9, 13.1], "bonds_at_the_saddle": "C–H 1.55 Å", "log10_prefactor": 14.9}, {"step": "CH2C(C)O* → CH2CO* + C*", "rev-vdW-DF2": [-0.29, 0.55, 8.4, 9.3, 10.0], "r²SCAN+rVV10": [-0.39, 0.65, 7.3, 8.5, 9.3], "optB88-vdW": [-0.27, 0.54, 8.5, 9.4, 10.1], "RPBE": [-0.27, 0.39, 10.1, 10.8, 11.2], "bonds_at_the_saddle": "C–C 1.99 Å", "log10_prefactor": 14.2}, {"step": "Rh(C2H4)* → Rh* + C2H4*", "rev-vdW-DF2": [0.35, 0.52, 6.8, 7.7, 8.4], "r²SCAN+rVV10": [0.32, 0.46, 7.4, 8.2, 8.8], "optB88-vdW": [0.35, 0.52, 6.7, 7.7, 8.3], "RPBE": [0.61, 0.83, 3.4, 4.9, 6.0], "bonds_at_the_saddle": "Rh–C 2.78 Å", "log10_prefactor": 12.3}, {"step": "CH2CO* → CHCO* + H*", "rev-vdW-DF2": [-0.17, 0.5, 9.6, 10.3, 10.8], "r²SCAN+rVV10": [-0.14, 0.56, 8.9, 9.7, 10.3], "optB88-vdW": [-0.12, 0.55, 9.0, 9.8, 10.4], "RPBE": [-0.26, 0.4, 10.6, 11.2, 11.6], "bonds_at_the_saddle": "C–H 1.54 Å", "log10_prefactor": 14.7}, {"step": "CHCO* → CO* + CH*", "rev-vdW-DF2": [-1.19, 0.24, 11.0, 11.4, 11.7], "r²SCAN+rVV10": [-1.33, 0.2, 11.4, 11.8, 12.0], "optB88-vdW": [-1.13, 0.32, 10.1, 10.7, 11.0], "RPBE": [-1.11, 0.31, 10.2, 10.8, 11.1], "bonds_at_the_saddle": "C–C 1.59 Å", "log10_prefactor": 13.5}, {"step": "C2H4* → C2H4(g)", "times": "2", "rev-vdW-DF2": [1.26, 1.26, 3.3, 5.4, 6.9], "r²SCAN+rVV10": [1.49, 1.49, 0.7, 3.3, 5.1], "optB88-vdW": [1.23, 1.23, 3.6, 5.7, 7.2], "RPBE": [0.51, 0.51, 11.2, 12.0, 12.5], "log10_prefactor": 16.5}, {"step": "CO* + O* → CO2*", "times": "2", "rev-vdW-DF2": [0.95, 1.43, -2.1, 0.6, 2.5], "r²SCAN+rVV10": [1.12, 1.54, -3.2, -0.3, 1.7], "optB88-vdW": [0.86, 1.39, -1.6, 1.0, 2.9], "RPBE": [0.38, 1.36, -1.2, 1.3, 3.1], "bonds_at_the_saddle": "O–C 1.78 Å", "log10_prefactor": 13.2}, {"step": "CO2* → CO2(g)", "times": "2", "rev-vdW-DF2": [0.17, 0.17, 12.3, 12.4, 12.5], "r²SCAN+rVV10": [0.27, 0.27, 11.3, 11.6, 11.8], "optB88-vdW": [0.23, 0.23, 11.7, 11.9, 12.1], "RPBE": [-0.11, 0.0, 13.0, 13.1, 13.1], "log10_prefactor": 14.0}, {"step": "2 CH* → C2H2*", "rev-vdW-DF2": [0.46, 1.14, 0.6, 2.8, 4.3], "r²SCAN+rVV10": [0.57, 1.21, -0.1, 2.1, 3.7], "optB88-vdW": [0.4, 1.13, 0.7, 2.9, 4.4], "RPBE": [0.4, 1.13, 0.8, 2.9, 4.4], "bonds_at_the_saddle": "C–C 2.31 Å", "log10_prefactor": 12.8}, {"step": "C2H2* → CHC* + H*", "rev-vdW-DF2": [0.27, 0.97, 4.6, 6.2, 7.3], "r²SCAN+rVV10": [0.17, 0.93, 5.1, 6.6, 7.7], "optB88-vdW": [0.4, 1.09, 3.3, 5.1, 6.4], "RPBE": [0.39, 1.09, 3.3, 5.1, 6.4], "bonds_at_the_saddle": "C–H 1.61 Å", "log10_prefactor": 14.7}, {"step": "CHC* → C2* + H*", "rev-vdW-DF2": [0.56, 1.32, 0.6, 2.9, 4.5], "r²SCAN+rVV10": [0.49, 1.31, 0.7, 2.9, 4.5], "optB88-vdW": [0.6, 1.36, 0.2, 2.6, 4.2], "RPBE": [0.59, 1.35, 0.3, 2.6, 4.2], "bonds_at_the_saddle": "C–H 1.63 Å", "log10_prefactor": 14.5}, {"step": "2 H* → H2*, with no saddle by assumption", "times": "7/2", "note": "Many starts of H2* fell apart as they relaxed on the learned potential PET-MAD, so the simulation lets it split and rejoin with no saddle, beside any path that has one. DFT didn't test that.", "reaction_energy_eV": {"rev-vdW-DF2": 0.57, "r²SCAN+rVV10": 0.62, "optB88-vdW": 0.53, "RPBE": 0.53}}, {"step": "H2* → H2(g)", "times": "7/2", "rev-vdW-DF2": [0.47, 0.47, 9.4, 10.2, 10.7], "r²SCAN+rVV10": [0.65, 0.65, 7.4, 8.6, 9.3], "optB88-vdW": [0.39, 0.39, 10.3, 10.9, 11.3], "RPBE": [0.22, 0.22, 12.0, 12.3, 12.6], "log10_prefactor": 14.3}, {"step": "Rh* → Rh(s)", "reaction_energy_eV": {"rev-vdW-DF2": -1.55, "r²SCAN+rVV10": -1.62, "optB88-vdW": -1.47, "RPBE": -1.36}}]}, {"dose": "H2O", "sum": "8 H2O(g) + C2* + C* → 3 CO2(g) + 8 H2(g) + 2 O*", "steps": [{"step": "H2O(g) → H2O*", "times": "8", "rev-vdW-DF2": [-0.5, 0.0, 5.3, 5.2, 5.2], "r²SCAN+rVV10": [-0.64, 0.0, 5.3, 5.2, 5.2], "optB88-vdW": [-0.51, 0.0, 5.3, 5.2, 5.2], "RPBE": [-0.08, 0.0, 3.7, 3.8, 3.9]}, {"step": "CCO* → CO* + C*", "rev-vdW-DF2": [-0.75, 0.52, 7.6, 8.5, 9.1], "r²SCAN+rVV10": [-0.97, 0.41, 8.7, 9.4, 9.9], "optB88-vdW": [-0.66, 0.58, 6.9, 7.9, 8.6], "RPBE": [-0.54, 0.6, 6.7, 7.7, 8.5], "bonds_at_the_saddle": "C–C 1.84 Å", "log10_prefactor": 13.0}, {"step": "CO2* → CO2(g)", "times": "3", "values": "as above"}, {"step": "C2* + O* → CCO*", "rev-vdW-DF2": [-0.94, 1.74, -5.4, -2.2, 0.1], "r²SCAN+rVV10": [-0.73, 1.91, -7.2, -3.7, -1.2], "optB88-vdW": [-1.03, 1.75, -5.5, -2.2, 0.0], "RPBE": [-1.34, 1.74, -5.4, -2.2, 0.1], "bonds_at_the_saddle": "C–O 1.86 Å", "log10_prefactor": 13.1}, {"step": "H2* → H2(g)", "times": "8", "values": "as above"}, {"step": "H2O* + O* → 2 OH*", "times": "8", "rev-vdW-DF2": [0.26, 0.37, 8.8, 9.2, 9.6], "r²SCAN+rVV10": [0.11, 0.37, 8.7, 9.2, 9.5], "optB88-vdW": [0.26, 0.38, 8.7, 9.2, 9.5], "RPBE": [0.53, 0.53, 6.8, 7.7, 8.5], "bonds_at_the_saddle": "O–H 1.32 Å, H–O 1.14 Å", "log10_prefactor": 12.5}, {"step": "OH* → H* + O*", "times": "16", "rev-vdW-DF2": [-0.29, 1.0, 4.3, 5.8, 6.9], "r²SCAN+rVV10": [-0.29, 1.11, 3.1, 4.8, 6.1], "optB88-vdW": [-0.25, 1.05, 3.8, 5.4, 6.6], "RPBE": [-0.3, 0.97, 4.6, 6.1, 7.1], "bonds_at_the_saddle": "O–H 1.36 Å", "log10_prefactor": 14.6}, {"step": "C* + O* → CO*", "times": "2", "rev-vdW-DF2": [-0.96, 1.84, -6.1, -2.7, -0.3], "r²SCAN+rVV10": [-0.79, 2.03, -8.2, -4.4, -1.8], "optB88-vdW": [-1.0, 1.84, -6.1, -2.7, -0.3], "RPBE": [-1.24, 1.8, -5.7, -2.4, 0.0], "bonds_at_the_saddle": "C–O 1.86 Å", "log10_prefactor": 13.5}, {"step": "CO* + O* → CO2*", "times": "3", "values": "as above"}, {"step": "2 H* → H2*, with no saddle by assumption", "times": "8", "values": "as above"}]}]}, "competing_reactions": {"fastest_steps_of_each_reactant_and_ligand": {"Rh(C2H4)2(acac)*": [{"step": "Rh(C2H4)2(acac)* → Rh(CH3C(O)CHC(CH2)O)(C2H4)2* + H*", "values": "as above"}, {"step": "Rh(C2H4)2(acac)* → Rh(C2H4)(acac)* + C2H4*", "note": "Its top is the highest of several saddles.", "rev-vdW-DF2": [-0.13, 0.38, 9.3, 10.0, 10.4], "r²SCAN+rVV10": [-0.14, 0.44, 8.7, 9.4, 10.0], "optB88-vdW": [-0.09, 0.43, 8.8, 9.6, 10.1], "RPBE": [-0.2, 0.51, 8.0, 8.9, 9.5], "bonds_at_the_saddle": "Rh–C 2.12 Å", "log10_prefactor": 13.3}, {"step": "Rh(C2H4)2(acac)* → Rh(C2H4)2* + acac*", "rev-vdW-DF2": [0.0, 0.45, 9.1, 9.9, 10.5], "r²SCAN+rVV10": [0.02, 0.56, 7.9, 8.9, 9.7], "optB88-vdW": [0.07, 0.45, 9.0, 9.9, 10.5], "RPBE": [-0.17, 0.38, 9.8, 10.5, 11.0], "bonds_at_the_saddle": "Rh–O 2.90 Å", "log10_prefactor": 13.9}, {"step": "Rh(C2H4)2(acac)* → Rh(C2H4)2(acac)(g)", "rev-vdW-DF2": [2.46, 2.46, -6.2, -1.6, 1.6], "r²SCAN+rVV10": [3.12, 3.12, -13.2, -7.4, -3.3], "optB88-vdW": [2.48, 2.48, -6.4, -1.8, 1.4], "RPBE": [-0.47, 0.0, 13.0, 13.1, 13.1], "log10_prefactor": 20.0}], "H2O*": [{"step": "H2O* → H2O(g)", "rev-vdW-DF2": [0.5, 0.5, 10.1, 10.8, 11.3], "r²SCAN+rVV10": [0.64, 0.64, 8.6, 9.6, 10.2], "optB88-vdW": [0.51, 0.51, 10.0, 10.7, 11.2], "RPBE": [0.08, 0.08, 13.0, 13.1, 13.1], "log10_prefactor": 15.2}, {"step": "H2O* + O* → 2 OH*", "values": "as above"}, {"step": "acac* + H2O* → Hacac* + OH*", "rev-vdW-DF2": [0.08, 0.28, 8.1, 8.5, 8.8], "r²SCAN+rVV10": [0.0, 0.24, 8.5, 8.9, 9.1], "optB88-vdW": [0.11, 0.28, 8.1, 8.5, 8.8], "RPBE": [0.3, 0.45, 6.3, 7.0, 7.5], "bonds_at_the_saddle": "O–H 1.45 Å, O–H 1.05 Å", "log10_prefactor": 11.0}], "C2H4*": [{"step": "C2H4* → CH2CH* + H*", "rev-vdW-DF2": [-0.07, 0.45, 9.0, 9.5, 9.9], "r²SCAN+rVV10": [-0.17, 0.44, 9.0, 9.6, 10.0], "optB88-vdW": [0.08, 0.56, 7.8, 8.6, 9.1], "RPBE": [0.13, 0.62, 7.2, 8.1, 8.7], "bonds_at_the_saddle": "C–H 1.61 Å", "log10_prefactor": 13.5}, {"step": "C2H4* → C2H4(g)", "values": "as above"}, {"step": "C2H4* → 2 CH2*", "rev-vdW-DF2": [0.23, 1.23, 0.4, 2.6, 4.1], "r²SCAN+rVV10": [0.11, 1.25, 0.2, 2.4, 3.9], "optB88-vdW": [0.42, 1.32, -0.6, 1.7, 3.4], "RPBE": [0.47, 1.39, -1.3, 1.1, 2.8], "bonds_at_the_saddle": "C–C 1.97 Å", "log10_prefactor": 13.4}], "acac*": [{"step": "acac* → CH3C(O)CHC(CH2)O* + H*", "rev-vdW-DF2": [-0.29, 0.39, 10.5, 11.1, 11.4], "r²SCAN+rVV10": [-0.41, 0.32, 11.2, 11.6, 11.9], "optB88-vdW": [-0.25, 0.46, 9.8, 10.4, 10.9], "RPBE": [-0.26, 0.43, 10.1, 10.7, 11.2], "bonds_at_the_saddle": "C–H 1.42 Å", "log10_prefactor": 14.5}, {"step": "acac* + H2O* → Hacac* + OH*", "values": "as above"}]}, "the_precursor_alone": {"about": "One dose and purge of the precursor on the clean face at 400 °C, in rev-vdW-DF2's simulation.", "gases_given_off_less_taken_up_per_nm2": {"H2(g)": 11, "CO(g)": 4.7, "C2H4(g)": 3.1, "Rh(C2H4)2(acac)(g)": -2.4, "C2H2(g)": 0.052, "CH2CO(g)": 0.022}, "left_on_each_nm2": {"C2*": 4.1, "C*": 1.8, "CHC*": 0.056}, "one_of_its_routes": "Rh(C2H4)2(acac)(g) → Rh(s) + 2 C2H4(g) + 2 CO(g) + 7/2 H2(g) + 3/2 C2*", "steps": [{"step": "Rh(C2H4)2(acac)(g) → Rh(C2H4)2(acac)*", "values": "as above"}, {"step": "Rh(C2H4)2(acac)* → Rh(C2H4)2* + acac*", "values": "as above"}, {"step": "acac* → CH3C(O)CHC(CH2)O* + H*", "values": "as above"}, {"step": "CH3C(O)CHC(CH2)O* → CH2C(O)CHC(CH2)O* + H*", "values": "as above"}, {"step": "CH2C(O)CHC(CH2)O* → CH2C(O)CHC(CH)O* + H*", "values": "as above"}, {"step": "CH2C(O)CHC(CH)O* → CH2C(O)CHCO* + CH*", "values": "as above"}, {"step": "Rh(C2H4)2* → Rh(C2H4)* + C2H4*", "values": "as above"}, {"step": "CH2C(O)CHCO* → CH2C(CH)O* + CO*", "values": "as above"}, {"step": "CH2C(CH)O* → CH2C(C)O* + H*", "values": "as above"}, {"step": "CH2C(C)O* → CH2CO* + C*", "values": "as above"}, {"step": "Rh(C2H4)* → Rh* + C2H4*", "values": "as above"}, {"step": "CH2CO* → CHCO* + H*", "values": "as above"}, {"step": "CHCO* → CO* + CH*", "values": "as above"}, {"step": "C2H4* → C2H4(g)", "times": "2", "values": "as above"}, {"step": "CO* → CO(g)", "times": "2", "rev-vdW-DF2": [2.1, 2.1, -5.7, -1.9, 0.7], "r²SCAN+rVV10": [2.3, 2.3, -7.8, -3.7, -0.8], "optB88-vdW": [2.0, 2.0, -4.6, -1.0, 1.5], "RPBE": [1.58, 1.58, -0.2, 2.7, 4.6], "log10_prefactor": 16.6}, {"step": "CH* → C* + H*", "times": "1/2", "rev-vdW-DF2": [0.28, 1.03, 3.5, 5.2, 6.4], "r²SCAN+rVV10": [0.17, 0.98, 3.9, 5.6, 6.8], "optB88-vdW": [0.35, 1.09, 2.8, 4.6, 5.9], "RPBE": [0.37, 1.1, 2.7, 4.5, 5.9], "bonds_at_the_saddle": "C–H 1.61 Å", "log10_prefactor": 14.2}, {"step": "CH* + C* → CHC*", "times": "3/2", "rev-vdW-DF2": [0.45, 1.33, -1.1, 1.3, 3.1], "r²SCAN+rVV10": [0.57, 1.42, -2.1, 0.5, 2.4], "optB88-vdW": [0.45, 1.31, -1.0, 1.5, 3.2], "RPBE": [0.42, 1.3, -0.8, 1.6, 3.3], "bonds_at_the_saddle": "C–C 2.29 Å", "log10_prefactor": 13.0}, {"step": "CHC* → C2* + H*", "times": "3/2", "values": "as above"}, {"step": "2 H* → H2*, with no saddle by assumption", "times": "7/2", "values": "as above"}, {"step": "H2* → H2(g)", "times": "7/2", "values": "as above"}, {"step": "Rh* → Rh(s)", "values": "as above"}]}, "by_thermodynamics": {"about": "Each reactant's most favourable overall reaction by itself or with the film, whatever its rate, among the calculated solids and this network's gases, by rev-vdW-DF2's free energy at 300 °C.", "Rh(C2H4)2(acac)": {"reaction": "Rh(C2H4)2(acac)(g) → Rh(s) + 17/4 C(s) + CO2(g) + 15/4 CH4(g)", "electronic energy, and free energy at 200, 300 and 400 °C with each gas at 1 bar, in eV": {"rev-vdW-DF2": [-3.92, -6.36, -6.82, -7.26], "r²SCAN+rVV10": [-3.89, -6.33, -6.79, -7.23], "optB88-vdW": [-3.87, -6.32, -6.78, -7.22], "RPBE": [-3.81, -6.25, -6.71, -7.15]}, "agreement": "The functionals agree on the sign at 300 °C, where they differ by up to 0.11 eV, or 2% of its mean size."}, "H2O": "none"}, "decomposition_in_the_gas": {"method": "Single points in Gaussian bases in our DFT code, on PBE0-D3(BJ) structures, for the single steps that a search with the learned potential OrbMol-v2 found likeliest. Saddles have transition-state theory's rates, and bonds that break without one a ceiling, from rejoining at every collision. The rates are for 10 Pa of the vapour in 100 Pa of N2, and are forward ones alone, so less is lost where the products rejoin. Surfaces, chains and routes of several steps aren't counted, and can be far faster. Against 5 measured rates of silanes' and aluminium alkyls' eliminations at high pressure, the rates were off by a mean factor of 18.1 in ωB97M-V, 19.8 in PBE0-D3(BJ) and 86.0 in r²SCAN-D4. As free-energy barriers, in ωB97M-V, 8 differences between them of over 0.2 eV (0.68 on average) were 29% off, and 100% had the right sign. So ωB97M-V missed our pass mark (tenfold, with differences under 50% off and 85% right in sign). No transition metal's rate was checked, nor the slowing at low pressure. These rates aren't in the simulation.", "Rh(C2H4)2(acac)": {"fastest_at_400_°C": "Rh(C2H4)2(acac) → Rh(C2H4)(acac) + C2H4", "log10 of a ceiling on the calculated channels' forward rate per second at 200, 300 and 400 °C": {"ωB97M-V": [1.4, 4.4, 6.1], "PBE0-D3(BJ)": [0.0, 3.3, 5.5], "r²SCAN-D4": [-1.6, 2.0, 4.5], "ωB97M(2)": [-1.4, 2.2, 4.6], "CCSD(T)": [-1.0, 2.5, 4.9]}}, "H2O": {"fastest_at_400_°C": "H2O → OH + H", "log10 of a ceiling on the calculated channels' forward rate per second at 200, 300 and 400 °C": {"ωB97M-V": [-45.4, -36.0, -29.4], "PBE0-D3(BJ)": [-44.1, -35.0, -28.5], "r²SCAN-D4": [-44.1, -34.9, -28.5], "ωB97M(2)": [-45.7, -36.3, -29.6], "CCSD(T)": [-45.7, -36.3, -29.6]}}}}, "simulated_growth": {"about": "Simulated every 25 °C. Growth is the metal's atoms a nm² in the last cycle, and counts from 0.15. It's unlimited, as in chemical vapour deposition, if it's over 30 or if a dose of the precursor by itself still deposits over a quarter as much after 200 to 1,900 s of it, on the shared steps, which lack any traps or routes that this cycle's add. That deposit may then still be changing, by tenfold or more. What one reactant deposits otherwise is named at about that share, and etching is a net loss of the metal. Such rates assume an endless supply of gas. Self-limited growth needn't be saturated, since the cycle may clear the residues that stop a reactant by itself. A window is where growth is self-limited, the metal's share of the deposit is within 9 at.% of the film's, the precursor doesn't go on depositing with its residues, and no foreign solid is named. One is named only if it's favoured at the end of every dose (in unlimited growth, of the precursor's), among the elements and the incomplete set of compounds, nearly all binary, that were calculated. The face also has to hold over one atom a nm² of each of its foreign elements, even if only in whole ligands, so a solid may be favoured within a window too. Of several, the one that gains most for each of its atoms is named, though another may be more stable. All four functionals put every checked deposition from a halide, a carbonyl or RuO4 too far uphill, by about half of its enthalpy's mean size, so a lack of growth, or etching, may be false even where they agree.", "doubt": "The precursor's carbon has no sink in the model's main runs, so any that stays shuts the face, and limits the growth by assumption. A lack of deposition by the precursor alone, or a window's upper end, is therefore no sign that it's stable. In the other limit, if its carbon can also become graphite with no barrier, which may be too easy, the precursor alone first goes on depositing at 150 °C in rev-vdW-DF2. Only bare C atoms and chains become graphite, so any other fragments can jam the face, and delay that by over 100 K. Whether rev-vdW-DF2 has a window rests on which adsorbates are assumed to crowd each other.", "rev-vdW-DF2": {"outcomes": {"50 to 175 °C": "no growth of Rh, with solid C favoured", "200 to 250 °C": "self-limited growth, with solid C favoured", "275 to 650 °C": "self-limited growth"}, "°C": [100, 150, 200, 250, 300, 350, 400], "Rh in a cycle": [0, 0, 0.18, 1.3, 2.2, 3.1, 3.4], "Rh from the precursor alone, with no sink for its carbon": [0, 0, 0, 0, 0, 0, 0], "Rh from the precursor alone, if its residues can form solids, and its carbon graphite, with no barrier": [0.028, 0.38, 3.2, 44, 410, 2700, 13000], "C left in broken ligands by its first dose": [14, 13, 10, 9.7, 10, 10, 10], "at_175_°C_where_the_cycles_give_no_growth": {"left_on_each_nm2": {"O*": 7.8, "CH*": 5.0, "CH3C*": 1.8, "CHC*": 0.86}, "most_limiting_step": "CH* + O* → HCO*, in the dose and purge of H2O. Its barrier on the bare face is 1.68 eV. Made ten times faster both ways, it raises the growth a few cycles later from 0.032 to 0.081, the most of 29 tried that pile up no residue. Over the last 20 of 200 more cycles the mean growth is 0.081 with that haste, and 0.032 without."}}, "r²SCAN+rVV10": {"outcomes": {"50 to 200 °C": "no growth of Rh, with solid C favoured", "225 to 300 °C": "self-limited growth, with solid C favoured", "325 to 650 °C": "self-limited growth"}, "°C": [100, 150, 200, 250, 300, 350, 400], "Rh in a cycle": [0, 0, 0.029, 0.65, 1.9, 2.6, 3.4], "Rh from the precursor alone, with no sink for its carbon": [0, 0, 0, 0, 0, 0.0064, 0.0066], "Rh from the precursor alone, if its residues can form solids, and its carbon graphite, with no barrier": [0.016, 0.027, 1.5, 25, 250, 1800, 8900], "still_changing_in_the_last_cycle": "100 °C", "C left in broken ligands by its first dose": [16, 15, 12, 12, 11, 11, 12], "at_200_°C_where_the_cycles_give_no_growth": {"left_on_each_nm2": {"O*": 7.6, "CH3C*": 3.8, "CH*": 2.9, "CHC*": 0.96}, "most_limiting_step": "OH* + C* → COH*, in the dose and purge of H2O. Its barrier on the bare face is 1.38 eV. Made ten times faster both ways, it raises the growth a few cycles later from 0.029 to 0.088, the most of 29 tried that pile up no residue. Over the last 20 of 200 more cycles the mean growth is 0.088 with that haste, and 0.029 without."}}, "optB88-vdW": {"outcomes": {"50 to 175 °C": "no growth of Rh, with solid C favoured", "200 to 250 °C": "self-limited growth, with solid C favoured", "275 to 650 °C": "self-limited growth"}, "°C": [100, 150, 200, 250, 300, 350, 400], "Rh in a cycle": [0, 0, 0.19, 1.8, 2.5, 3.8, 4.3], "Rh from the precursor alone, with no sink for its carbon": [0, 0, 0, 0.0062, 0.011, 0.013, 0.017], "Rh from the precursor alone, if its residues can form solids, and its carbon graphite, with no barrier": [0.0087, 0.78, 13, 170, 1400, 8500, 39000], "C left in broken ligands by its first dose": [15, 13, 12, 11, 11, 11, 11], "at_175_°C_where_the_cycles_give_no_growth": {"left_on_each_nm2": {"O*": 7.7, "CH3C*": 3.4, "CH*": 3.4, "CHC*": 0.59}, "most_limiting_step": "CH* + OH* → CHOH*, in the dose and purge of H2O. Its barrier on the bare face is 1.15 eV. Made ten times faster both ways, it raises the growth a few cycles later from 0.039 to 0.11, the most of 27 tried that pile up no residue. Over the last 20 of 200 more cycles the mean growth is 0.11 with that haste, and 0.039 without."}}, "RPBE": {"outcomes": {"50 to 650 °C": "no growth of Rh"}, "°C": [100, 150, 200, 250, 300, 350, 400], "Rh in a cycle": [0, 0, 0, 0, 0, 0, 0], "Rh from the precursor alone, with no sink for its carbon": [0, 0, 0, 0, 0, 0, 0], "Rh from the precursor alone, if its residues can form solids, and its carbon graphite, with no barrier": [0, 0, 0, 0, 0, 0, 0], "C left in broken ligands by its first dose": [0, 0, 0, 0, 0, 0, 0], "at_400_°C_where_the_cycles_give_no_growth": {"left_on_each_nm2": {"O*": 6.8}, "most_limiting_step": "Rh(C2H4)2(acac)* → Rh(C2H4)2* + acac*, in the dose and purge of Rh(C2H4)2(acac). Its barrier on the bare face is 0.38 eV. Made ten times faster both ways, it raises the growth a few cycles later from 4.2e-08 to 3.6e-07, the most of 3 tried that pile up no residue. Over the last 20 of 200 more cycles the mean growth is 3.6e-07 with that haste, and 4.2e-08 without."}}, "rev-vdW-DF2, if every adsorbate crowds every other": {"50 to 425 °C": "no growth of Rh, with solid C favoured", "450 to 525 °C": "self-limited growth, with solid C favoured", "550 to 650 °C": "self-limited growth"}}, "one_simulated_cycle": {"about": "Cycle 3 of rev-vdW-DF2's simulation at 350 °C, on each nm². Only the largest amounts are given.", "doses": [{"dose": "Rh(C2H4)2(acac)", "gases_given_off_less_taken_up": {"H2(g)": 12, "CO(g)": 5.7, "C2H4(g)": 4.3, "CO2(g)": 3.5, "Rh(C2H4)2(acac)(g)": -3.1, "H2O(g)": 1.5, "C2H2(g)": 0.033}, "left_after_its_purge": {"C2*": 3.3, "C*": 1.9, "CHC*": 0.42, "CH*": 0.34}}, {"dose": "H2O", "gases_given_off_less_taken_up": {"H2(g)": 27, "H2O(g)": -26, "CO2(g)": 8.7, "CO(g)": 0.98}, "left_after_its_purge": {"O*": 8.1}}]}, "simulated_window_up_to_400_°C": {"rev-vdW-DF2": "275 to 400 °C", "r²SCAN+rVV10": "325 to 400 °C", "optB88-vdW": "275 to 400 °C", "RPBE": "none", "agreement": "The functionals disagree on whether there is one.", "rev-vdW-DF2, if every adsorbate crowds every other": "none", "what the precursor's own deposition leaves of each window if its carbon can also become graphite with no barrier": {"rev-vdW-DF2": "none", "r²SCAN+rVV10": "none", "optB88-vdW": "none"}, "caveat": "Within rev-vdW-DF2's window, a long dose of the precursor by itself favours solid C. It might go on decomposing on that solid, which the model can't show, so a real window may end far lower.", "solids_within_a_cycle": "At 350 °C rev-vdW-DF2 favours solid C after Rh(C2H4)2(acac), by 1.04 eV an atom. The model keeps such atoms on top, for another dose to remove, so a real film may be less pure, or that solid.", "self-limited growth, without the window's other conditions": {"rev-vdW-DF2": "200 to 400 °C", "r²SCAN+rVV10": "225 to 400 °C", "optB88-vdW": "200 to 400 °C", "RPBE": "none"}}}